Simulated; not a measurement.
{"formula": "MgCu2", "space_group": "Fd-3m", "property": "relaxed structure and ground state", "method": {"name": "HSEsol", "program": "dft", "in_general": "The crystal is relaxed with density functional theory in a plane-wave PAW code, using HSEsol, a hybrid of PBEsol with a quarter of exact exchange at short range, with spin. DFT starts from a learned potential's guess (PET-MAD or PET-OMat) where that lies near the starting structure, and from the starting structure too where the guess goes far. A few collinear magnetic orders are tried wherever a moment survives, and the relaxation keeps the starting symmetry unless such an order lowers it. All this is at 0 K, for perfectly ordered crystals, without zero-point energy, spin–orbit coupling, a Hubbard U or long-range dispersion forces. Here r²SCAN relaxes each crystal first and searches its magnetic orders. HSEsol then relaxes it again on a coarser k-mesh, and its energy is corrected to the usual mesh by the change that r²SCAN shows between the two. In HSE06, where we tested it, that leaves an error of about 2 meV per atom in an insulator, and up to 20 in a metal. Where both functionals give a crystal no moments and a gap of over 0.15 eV, and r²SCAN shows that the coarser mesh displaces its structure, that is corrected in the same way.", "caveats": ["HSEsol keeps HSE06's screening length, which HSE06's authors chose partly by its agreement with 13 solids' measured band gaps."]}, "notes": ["HSEsol began from r²SCAN's result, and ran on a coarser k-mesh. Its energy is corrected to the usual mesh by the change that r²SCAN shows between the two, which in a metal leaves it uncertain by 5 to 20 meV per atom."], "structure": {"origin_choice": 2, "cell": {"a": 6.987}, "sites": [["Mg", "8a", 0.125, 0.125, 0.125], ["Cu", "16d", 0.5, 0.5, 0.5]], "relaxed_in": "HSEsol", "starting_structure": "a measured one from the Crystallography Open Database", "before_relaxation": {"space_group": "Fd-3m", "origin_choice": 2, "cell": {"a": 7.021}, "sites": [["Mg", "8a", 0.125, 0.125, 0.125], ["Cu", "16d", 0.5, 0.5, 0.5]]}}, "values": {"volume_Å3_per_atom": 14.21, "density_g_per_cm3": 5.9, "formation_energy_eV_per_atom": -0.124, "band_gap_eV": 0.0, "magnetic_order": "none"}, "measured": ["Measured at an unlisted temperature: a = 7.021 Å (Zeitschrift für Metallkunde 43, 396, 1952; COD 1524810). The relaxed volume is 1.4% smaller."], "notes_on_the_results": {"notes": ["Relaxed MgCu₂: space group Fd-3m, 6 atoms in the primitive cell, 14.21 Å³ per atom, 5.90 g/cm³", "Neighbours: Mg has 12 Cu at 2.90 Å and 4 Mg at 3.03 Å. Cu has 6 Cu at 2.47 Å and 6 Mg at 2.90 Å [icosahedron].", "Formation energy: −0.124 eV per atom, from hcp Mg (space group P6_3/mmc) and fcc Cu (space group Fm-3m).", "Magnetism: no moments. No lower state with moments came from a search in r²SCAN.", "r²SCAN had relaxed the crystal to 14.03 Å³ per atom.", "Band gap (HSEsol): none, so it is a metal."]}, "run_times": {"this_calculation": ["r²SCAN single point, 7 runs (6 atoms): from 2 s (7×7×7 k-mesh, light settings) to 11 s (7×7×7 k-mesh, spin-polarised, light settings) on 4 vCPUs, summing to 42 s.", "r²SCAN relaxation (6 atoms, 432 k-points, 3 steps): 13 s on 4 vCPUs (Intel Xeon Platinum 8488C).", "HSEsol relaxation (6 atoms, 5×5×5 k-mesh, 4 steps): 69 s on 16 vCPUs (AMD EPYC).", "Together these used 22 vCPU-minutes."]}}